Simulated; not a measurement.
{"formula": "Mg4PdAg2", "space_group": "R-3m", "property": "electric field gradients and quadrupole couplings", "method": {"name": "r²SCAN", "program": "our DFT code", "known_error": "In our tests on 74 crystals, 83 quadrupole couplings of various elements lay typically 10% from the measured ones, and within 25% four times in five, though small ones can be far off."}, "notes": ["The gradients are for atoms at rest. Vzz is the tensor's principal value of largest size. A coupling is the size of eQVzz/h, for the isotope's tabulated quadrupole moment Q (Stone, IAEA, INDC(NDS)-0833, 2021). A site's number counts its element's sites in the structure's order.", "The gradient at Pd is what is left of large parts that cancel. In our repeats of gradients over 0.3 × 10²¹ V/m² that passed our other checks, our DFT code's and VASP's sizes differed by over a quarter at 3 of 36 sites of Pd and 12 of 55 of Pt."], "caution": "Some of these results are doubtful; see the notes after them.", "structure": {"cell": {"a": 4.566, "c": 22.235}, "sites": [["Mg", "6c", 0, 0, 0.1264], ["Mg", "6c", 0, 0, 0.3765], ["Pd", "3a", 0, 0, 0], ["Ag", "6c", 0, 0, 0.2534]], "relaxed_in": "r²SCAN", "starting_structure": "a calculated one from the Alexandria database"}, "values": {"sites": {"Mg1": {"Vzz_1e21_V_per_m2": -1.5, "asymmetry": 0.0, "Vzz_axis": "along c (along its bonds to Ag and Pd)", "isotope": "25Mg", "quadrupole_coupling_size_MHz": 7.24, "highest_NQR_line_MHz": 2.17}, "Mg2": {"Vzz_1e21_V_per_m2": 1.47, "asymmetry": 0.0, "Vzz_axis": "along c (towards a neighbouring Ag)", "isotope": "25Mg", "quadrupole_coupling_size_MHz": 7.07, "highest_NQR_line_MHz": 2.12}, "Pd": {"Vzz_1e21_V_per_m2": -0.8, "asymmetry": 0.0, "isotope": "105Pd", "quadrupole_coupling_size_MHz": 12.8, "highest_NQR_line_MHz": 3.84}, "Ag": {"Vzz_1e21_V_per_m2": -1.27, "asymmetry": 0.0}}}, "ground_state": {"method": "r²SCAN", "program": "our DFT code", "energy_above_hull_meV_per_atom": 51, "magnetic_order": "none"}, "notes_on_the_results": {"notes": ["At Pd and Ag, a coarser mesh of k-points may change the gradient by up to a quarter, or by 0.04 × 10²¹ V/m² where it is small."]}, "run_times": {"this_property": ["Our DFT code, r²SCAN single point with electric field gradients (7 atoms, 2,916 k-points): 12 s on 16 vCPUs (AMD EPYC).", "Our DFT code, r²SCAN single point with electric field gradients (7 atoms, 1,372 k-points): 18 s on 4 vCPUs (AMD EPYC).", "Together these used 4.4 vCPU-minutes."]}}